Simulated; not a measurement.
{"material": "amorphous SiO₂/largely crystalline HfO₂ with an oxide layer of 75% Gd and 25% Li", "family": "dipole layers between amorphous silica and largely crystalline hafnia", "design": {"dopant": "Gd", "codopant": "Li", "share": 25}, "added_cations_1e14_per_cm2": {"Gd": 5.44, "Li": 1.81}, "method": "Learned potentials made this structure. NEP89 quenched the two films, and PET-MAD relaxed them, and then, with every mass set to 25 u, melted the middle of the stack at 5000 K, held it at 3200 K for 4.5 ps, cooled it to 1400 K in 9 ps and then to 100 K, and relaxed it. r²SCAN in VASP at 420 eV (PAW, Γ point, dipole correction) then relaxed it for up to 12 steps, towards 0.12 eV/Å. Atoms tagged 0 stayed where the potentials put them, and those tagged 2 moved as one body. A threshold shift is the vacuum step of a blank, which is the same stack with a layer of HfO₂, less this stack's. The learned potential is poor for open 4f shells, so it melted Y in place of Gd, and only the DFT relaxation tells the two apart. There Gd is trivalent, with its 4f electrons held in the core, so their levels are left out of the gap. Our DFT code has no PAW file of Eu, Gd or Yb with 4f in the core, so VASP calculated these cells. The undoped ones are our DFT code's.", "check_against_measurements": "This method missed its check: for six elements, differences between mean shifts were 0.32 V off, where 0.25 was allowed and predicting no change gives 0.44. That supports a large change's direction, and not its size. The other quantities are unchecked. Measured with Gd alone, in other stacks: about −0.35 V from a cap of unknown dose, though +0.11 V without the gate's silicon overlayer (Caraveo-Frescas et al., Applied Physics Letters, 2012). No measured shift was compared for Li.", "limits": "There is no silicon channel, gate metal or fixed charge, and the layer was put at the interface by hand. The potentials have no explicit long-range electrostatics. PET-MAD's energies favour large dipoles more than r²SCAN's do, so it probably exaggerates differences between layers. The slab's free faces can set its gap. The melt's height is fixed by an assumed volume for each oxide, which the added thickness mostly repeats.", "note": "This is one small glass. Its step scatters from glass to glass by 0.6 to 1.2 V, depending on the layer, so only the mean of many is a prediction. A state's shares are of its weight inside VASP's PAW spheres, and another division would give other shares.", "zero_of_the_shifts": "The blank only adds HfO₂ to HfO₂, which should shift nothing, yet its vacuum step lies 0.26 ± 0.05 V from that of the stack with no layer, for an unknown cause. So the zero of these shifts is unsure by about that much, and those from the blank were mostly more negative than the measured ones.", "threshold_shift_of_all_cells_V": {"mean": -0.629, "standard_error": 0.085, "cells": 126, "mean_from_the_stack_with_no_layer": -0.366}, "r2SCAN": {"vacuum_step_hafnia_less_silica_eV": 0.089, "slab_gap_eV": 3.806, "highest_filled_state_shares": {"Si": 0.0, "O": 0.95, "Hf": 0.05, "Gd": 0.0, "Li": 0.0}, "lowest_empty_state_shares": {"Si": 0.19, "O": 0.45, "Hf": 0.11, "Gd": 0.24, "Li": 0.01}, "threshold_shift_V": -1.633, "largest_force_left_eV_per_angstrom": 0.228, "dopants": {"Gd": {"effective_coordination_number": 5.31, "oxygen_bond_angstrom": 2.287, "share_of_its_oxygens_on_Si": 0.33, "share_of_its_oxygens_on_Hf": 0.67}, "Li": {"effective_coordination_number": 3.07, "oxygen_bond_angstrom": 1.967, "share_of_its_oxygens_on_Si": 0.67, "share_of_its_oxygens_on_Hf": 0.83}}, "Si_O_Si_bridges": 42, "oxygens_on_one_Si": 12, "O_O_bonds": 0}, "structure_from_the_learned_potentials": {"cell_angstrom": [10.5, 10.5, 29.0], "elements": "Si O Si Si Si O O O O Si O O Si O O O O O Si O O Si O O Si Si O Si O Si O O O O Si O O Si O Si O O O Si Si O Si Si Si O Si O O O Si O O O O O O O O Si O O O O O Si O O Hf O Hf O O O O O O Hf O O O Hf Hf O Hf O O Hf Hf Hf O O Hf O Hf O O Hf Hf Hf O Hf O O O Hf O O Hf Hf Hf O O O O O O Hf O O Hf O O O O O O O O O O Hf O O Hf Hf O O O O O Gd Li O O Gd Gd O Gd Gd Li Gd O O O O O O", "tags": "000010011100010000011100110110011101101110000110110000111001101111001000221212122212212122222111211121122122221122122121122111222221111112111111111111111111111111", "positions_angstrom": [[8.664, 9.329, 6.403], [10.185, 8.838, 6.342], [7.684, 6.596, 6.256], [7.259, 2.282, 8.682], [8.594, 6.089, 13.545], [2.057, 10.131, 6.324], [5.978, 1.662, 7.888], [2.903, 4.995, 10.826], [3.905, 6.902, 12.376], [2.874, 2.385, 9.246], [9.453, 3.037, 5.409], [3.985, 9.291, 7.799], [4.941, 5.082, 6.429], [10.261, 0.219, 9.85], [10.035, 4.465, 7.658], [1.264, 8.725, 8.388], [8.048, 9.364, 7.923], [1.68, 3.224, 8.455], [7.469, 8.053, 8.723], [8.699, 9.733, 11.647], [3.672, 7.321, 9.769], [3.235, 0.027, 11.062], [6.226, 5.941, 5.913], [8.746, 0.332, 5.793], [5.344, 4.384, 9.336], [3.98, 6.219, 10.923], [8.416, 2.32, 7.567], [8.976, 0.639, 10.815], [4.254, 3.193, 9.413], [5.539, 1.998, 6.342], [4.389, 0.881, 6.072], [1.541, 5.895, 12.768], [10.353, 8.124, 10.367], [7.789, 1.277, 9.877], [3.386, 0.126, 7.114], [2.715, 1.601, 10.7], [0.473, 4.908, 10.175], [2.026, 5.938, 6.277], [3.123, 2.158, 14.864], [2.952, 6.302, 13.605], [6.83, 3.716, 9.283], [6.88, 1.986, 5.42], [7.811, 8.13, 5.655], [4.512, 8.522, 9.1], [0.859, 4.606, 8.572], [1.052, 3.43, 12.248], [10.444, 0.081, 16.283], [1.22, 8.806, 6.766], [1.459, 4.822, 11.541], [5.358, 5.426, 10.574], [9.922, 4.499, 6.029], [8.8, 5.603, 5.634], [1.813, 5.718, 7.878], [5.887, 7.891, 8.582], [8.999, 8.176, 11.222], [0.577, 6.994, 17.679], [7.161, 6.765, 13.865], [4.932, 5.23, 8.033], [3.539, 5.602, 5.811], [1.919, 9.62, 10.799], [3.373, 0.245, 12.665], [0.9, 5.006, 5.513], [4.462, 9.762, 10.275], [0.71, 9.351, 9.779], [7.748, 7.856, 10.27], [9.143, 7.048, 12.324], [4.967, 3.49, 6.118], [1.839, 7.519, 6.024], [5.884, 2.561, 13.628], [8.409, 1.913, 5.996], [7.998, 6.759, 7.871], [3.024, 1.074, 8.357], [6.2, 5.235, 22.065], [7.311, 3.485, 21.774], [4.922, 0.037, 19.461], [10.033, 10.482, 21.577], [5.936, 3.722, 17.683], [7.642, 1.736, 23.588], [0.595, 3.492, 17.649], [4.833, 1.732, 23.54], [10.032, 3.478, 21.573], [3.535, 10.482, 23.164], [6.122, 6.854, 18.1], [2.063, 10.481, 21.772], [7.313, 10.487, 21.775], [10.169, 7.068, 19.475], [0.948, 1.732, 22.054], [6.019, 5.045, 19.957], [0.95, 8.732, 22.056], [2.391, 8.733, 23.586], [2.39, 1.735, 23.58], [8.787, 3.482, 23.162], [0.95, 5.231, 22.055], [10.125, 3.495, 19.432], [5.398, 1.632, 16.145], [5.127, 8.942, 15.072], [6.2, 8.736, 22.063], [8.39, 3.085, 18.615], [7.374, 5.036, 18.315], [0.915, 5.208, 19.778], [4.784, 10.485, 21.581], [4.443, 7.124, 19.317], [7.712, 1.998, 13.652], [8.787, 10.484, 23.163], [7.644, 5.233, 23.591], [1.726, 10.407, 19.376], [10.085, 1.733, 23.533], [4.834, 5.234, 23.539], [2.062, 6.982, 21.773], [6.197, 1.735, 22.064], [3.428, 9.101, 19.327], [0.78, 1.723, 19.909], [3.536, 6.981, 23.165], [3.533, 3.482, 23.164], [7.194, 8.58, 18.127], [10.03, 6.981, 21.573], [4.834, 8.732, 23.536], [0.875, 8.697, 19.981], [2.39, 5.232, 23.585], [6.269, 10.345, 17.997], [3.315, 1.191, 18.828], [8.79, 6.982, 23.164], [7.644, 8.738, 23.59], [5.774, 1.859, 19.894], [2.075, 5.341, 17.927], [3.515, 5.303, 19.565], [4.782, 6.983, 21.58], [10.085, 5.23, 23.53], [4.782, 3.482, 21.581], [2.062, 3.484, 21.768], [10.086, 8.728, 23.532], [7.806, 8.376, 16.272], [8.967, 5.401, 19.465], [5.905, 8.691, 19.927], [7.118, 0.084, 13.959], [6.949, 8.613, 14.616], [3.345, 6.895, 17.597], [7.312, 6.986, 21.78], [4.7, 3.621, 19.328], [0.719, 7.244, 15.664], [8.303, 2.532, 15.387], [8.739, 8.325, 19.19], [8.184, 5.187, 16.576], [8.718, 4.473, 13.333], [1.142, 0.092, 17.482], [9.778, 4.225, 15.704], [9.64, 3.594, 11.881], [1.316, 5.28, 15.967], [9.142, 1.734, 12.028], [4.843, 3.667, 15.536], [4.874, 0.59, 14.398], [9.703, 6.386, 14.72], [2.187, 2.054, 16.922], [7.302, 1.687, 17.284], [3.919, 7.7, 15.939], [1.721, 1.687, 13.364], [2.462, 7.474, 14.633], [9.046, 0.365, 16.975], [0.545, 1.313, 15.29], [3.394, 3.769, 17.492], [3.78, 5.162, 14.349], [0.143, 9.176, 15.517]]}, "structure_after_r2SCAN": {"cell_angstrom": [10.5, 10.5, 29.0], "elements": "Si O Si Si Si O O O O Si O O Si O O O O O Si O O Si O O Si Si O Si O Si O O O O Si O O Si O Si O O O Si Si O Si Si Si O Si O O O Si O O O O O O O O Si O O O O O Si O O Hf O Hf O O O O O O Hf O O O Hf Hf O Hf O O Hf Hf Hf O O Hf O Hf O O Hf Hf Hf O Hf O O O Hf O O Hf Hf Hf O O O O O O Hf O O Hf O O O O O O O O O O Hf O O Hf Hf O O O O O Gd Li O O Gd Gd O Gd Gd Li Gd O O O O O O", "tags": "000010011100010000011100110110011101101110000110110000111001101111001000221212122212212122222111211121122122221122122121122111222221111112111111111111111111111111", "positions_angstrom": [[8.664, 9.329, 6.403], [10.185, 8.838, 6.342], [7.684, 6.596, 6.256], [7.259, 2.282, 8.682], [8.531, 6.083, 13.411], [2.057, 10.131, 6.324], [5.978, 1.662, 7.888], [2.872, 5.021, 10.806], [3.865, 7.051, 12.26], [2.863, 2.38, 9.254], [9.453, 3.037, 5.409], [3.985, 9.291, 7.799], [4.941, 5.082, 6.429], [10.23, 0.217, 9.84], [10.035, 4.465, 7.658], [1.264, 8.725, 8.388], [8.048, 9.364, 7.923], [1.68, 3.224, 8.455], [7.469, 8.053, 8.723], [8.742, 9.7, 11.689], [3.65, 7.298, 9.677], [3.192, 0.002, 11.065], [6.226, 5.941, 5.913], [8.746, 0.332, 5.793], [5.329, 4.385, 9.346], [3.949, 6.246, 10.878], [8.416, 2.32, 7.567], [8.962, 0.626, 10.836], [4.243, 3.188, 9.425], [5.539, 1.998, 6.342], [4.389, 0.881, 6.072], [1.507, 6.059, 12.662], [10.3, 8.119, 10.27], [7.771, 1.264, 9.879], [3.386, 0.126, 7.114], [2.666, 1.586, 10.689], [0.441, 4.95, 10.135], [2.026, 5.938, 6.277], [3.01, 2.37, 14.618], [2.891, 6.514, 13.502], [6.82, 3.715, 9.28], [6.88, 1.986, 5.42], [7.811, 8.13, 5.655], [4.512, 8.522, 9.1], [0.859, 4.606, 8.572], [0.96, 3.556, 12.225], [10.357, 0.197, 16.163], [1.22, 8.806, 6.766], [1.414, 4.919, 11.512], [5.332, 5.432, 10.578], [9.922, 4.499, 6.029], [8.8, 5.603, 5.634], [1.813, 5.718, 7.878], [5.887, 7.891, 8.582], [8.994, 8.141, 11.191], [0.556, 7.121, 17.491], [7.179, 6.934, 13.638], [4.932, 5.23, 8.033], [3.539, 5.602, 5.811], [1.88, 9.599, 10.786], [3.299, 0.224, 12.652], [0.9, 5.006, 5.513], [4.433, 9.749, 10.278], [0.68, 9.352, 9.759], [7.693, 7.926, 10.277], [9.182, 6.863, 12.113], [4.967, 3.49, 6.118], [1.839, 7.519, 6.024], [5.803, 2.755, 13.552], [8.409, 1.913, 5.996], [7.998, 6.759, 7.871], [3.024, 1.074, 8.357], [6.182, 5.38, 21.84], [7.293, 3.63, 21.549], [4.879, 0.152, 19.256], [10.015, 10.628, 21.352], [5.941, 3.908, 17.498], [7.624, 1.881, 23.363], [0.649, 3.659, 17.498], [4.815, 1.877, 23.315], [10.014, 3.623, 21.347], [3.517, 10.627, 22.938], [6.103, 6.99, 17.877], [2.045, 10.626, 21.546], [7.295, 10.632, 21.55], [10.143, 7.217, 19.272], [0.93, 1.877, 21.828], [6.017, 5.204, 19.751], [0.932, 8.877, 21.831], [2.373, 8.878, 23.361], [2.372, 1.88, 23.354], [8.77, 3.627, 22.936], [0.932, 5.376, 21.829], [10.131, 3.657, 19.24], [5.054, 1.788, 16.148], [5.15, 9.066, 14.85], [6.182, 8.881, 21.838], [8.43, 3.275, 18.346], [7.377, 5.209, 18.126], [0.909, 5.359, 19.59], [4.766, 10.63, 21.355], [4.437, 7.286, 19.13], [7.659, 2.298, 13.535], [8.769, 10.63, 22.938], [7.626, 5.378, 23.365], [1.681, 10.547, 19.208], [10.067, 1.878, 23.308], [4.816, 5.379, 23.314], [2.044, 7.127, 21.547], [6.179, 1.88, 21.838], [3.403, 9.218, 19.161], [0.754, 1.873, 19.705], [3.518, 7.126, 22.939], [3.515, 3.627, 22.938], [7.148, 8.702, 17.849], [10.012, 7.126, 21.348], [4.816, 8.877, 23.311], [0.834, 8.833, 19.769], [2.373, 5.377, 23.36], [6.144, 10.408, 17.734], [3.267, 1.29, 18.68], [8.772, 7.128, 22.939], [7.626, 8.884, 23.365], [5.781, 1.989, 19.616], [2.078, 5.514, 17.766], [3.513, 5.473, 19.388], [4.764, 7.128, 21.354], [10.068, 5.375, 23.304], [4.764, 3.628, 21.356], [2.045, 3.629, 21.543], [10.068, 8.873, 23.307], [7.781, 8.531, 16.001], [8.972, 5.534, 19.272], [5.902, 8.832, 19.71], [7.098, 0.341, 13.828], [6.959, 8.814, 14.349], [3.342, 7.055, 17.424], [7.294, 7.131, 21.555], [4.694, 3.8, 19.14], [0.633, 7.347, 15.487], [8.118, 2.699, 15.318], [8.696, 8.406, 18.893], [8.199, 5.4, 16.405], [8.518, 4.449, 13.173], [1.079, 0.215, 17.327], [9.795, 4.254, 15.688], [9.603, 3.664, 11.717], [1.34, 5.45, 15.799], [9.167, 1.765, 11.986], [4.821, 3.891, 15.396], [4.833, 0.763, 14.294], [9.696, 6.36, 14.523], [2.267, 2.153, 16.756], [7.168, 1.815, 17.211], [3.919, 7.829, 15.743], [1.572, 1.708, 13.24], [2.367, 7.704, 14.479], [8.95, 0.467, 16.856], [0.422, 1.458, 15.185], [3.393, 3.941, 17.367], [3.766, 5.438, 14.275], [0.066, 9.295, 15.369]]}, "run_times": ["melt and quench of 2 cells with the learned potential PET-MAD, 64 runs (162 atoms): 2,185 to 7,418 s each on 4 vCPUs (AMD EPYC, Intel Xeon).", "r²SCAN relaxation in VASP, 126 runs (162 atoms): 1,263 to 5,955 s each on 16 vCPUs (AMD EPYC, Intel Xeon).", "HSE06 single point in VASP, 4 runs (162 atoms): 1,555 to 2,656 s each on 16 vCPUs (AMD EPYC)."]}